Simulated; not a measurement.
{"formula": "Y2CrO6", "space_group": "I-42m", "property": "Pockels effect", "method": {"name": "r²SCAN perturbation theory for χ⁽²⁾, the Raman tensors, the Born charges and the vibrations at Γ, in a clamped cell at 0 K and at low optical frequency", "program": "The DFT code, with our own scripts for combining those by Veithen, Gonze and Ghosez's formula", "known_error": "In our tests on ten bulk crystals with gaps over 1.5 eV in r²SCAN, a main entry was typically 16% from the measured one and 0.6 to 1.3 times it, but three or four times off against films of AlN and GaN, and other entries were rougher."}, "notes": ["r is in Voigt's notation, with x, y and z along a, b and c. Symmetry gives the entries that aren't listed, and all change sign in the inverted crystal.", "Each largest value is over all polarisations of the light and directions of the field. The field's sense, which isn't given, is the one that makes r positive, and its parts' signs follow that.", "A field E changes the refractive index n by −n³rE/2.", "A direction in square brackets is a lattice vector's.", "The remaining notes are on the crystal's structure and ground state.", "In a chromate or an alkali metal's vanadate, the gap in r²SCAN can be too wide, as four were by 15 to 23% in our tests."], "caution": "The crystal's structure or ground state is in some doubt; see the notes after the results.", "structure": {"cell": {"a": 4.058, "c": 14.784}, "sites": [["Y", "4e", 0, 0, 0.3192], ["Cr", "2a", 0, 0, 0], ["O", "4d", 0, 0.5, 0.25], ["O", "8i", 0.2285, 0.2285, 0.0661]], "relaxed_in": "r²SCAN", "starting_structure": "a calculated one, made by putting other elements into a structure from the Materials Project or the Crystallography Open Database and relaxing it with the learned potential PET-OMat"}, "values": {"largest_r_pm_per_V": 1.98, "largest_n3r_pm_per_V": 16.2, "largest_n3r_over_the_permittivity_along_the_field_pm_per_V": 1.59, "of_the_largest_r": {"light_polarised": "at θ = 62° from z and φ = 45° from x", "field": "at θ = 41° from z and φ = 45° from x", "electrons_part_pm_per_V": 0.03, "ions_part_pm_per_V": 1.95, "clamped_permittivity_along_the_field": 11.6, "vibrations_that_give_most": [{"frequency_cm-1": 351, "part_pm_per_V": 0.7, "kinetic_energy": "78% on O and 15% on Y"}, {"frequency_cm-1": 215, "part_pm_per_V": 0.44, "kinetic_energy": "43% on O, 37% on Y and 19% on Cr"}, {"frequency_cm-1": 892, "part_pm_per_V": 0.43, "kinetic_energy": "67% on O and 33% on Cr"}]}, "of_the_largest_n3r_over_the_permittivity": {"light_polarised": "along [110]", "field": "along c", "refractive_index": 2.022, "r_pm_per_V": 1.9, "electrons_part_pm_per_V": 0.03, "ions_part_pm_per_V": 1.88, "clamped_permittivity_along_the_field": 9.87, "vibrations_that_give_most": [{"frequency_cm-1": 215, "part_pm_per_V": 0.75, "kinetic_energy": "43% on O, 37% on Y and 19% on Cr"}, {"frequency_cm-1": 445, "part_pm_per_V": 0.62, "kinetic_energy": "91% on O"}]}, "r_pm_per_V": {"r63": 1.9, "r41": 1.58}, "electrons_parts_pm_per_V": {"r63": 0.03, "r41": 0.03}, "ions_parts_pm_per_V": {"r63": 1.88, "r41": 1.55}, "refractive_indices_for_light_polarised": {"across c": 2.022, "along c": 1.997}}, "ground_state": {"method": "r²SCAN", "program": "dft", "energy_above_hull_meV_per_atom": 8, "magnetic_order": "none"}, "notes_on_the_results": {"notes": ["The electrons' response keeps r²SCAN's own gap, which is about 2.6 eV on its k-mesh, though a mesh can miss the band edges. The cell is clamped, as above its acoustic resonances, so the part that a piezoelectric strain adds is left out.", "The product n³r is largest for about the same light and field as r.", "The remaining notes are on the crystal's structure and ground state.", "The crystal lies 8 meV per atom above another structure of this formula, one built by analogy with a form of La₂CrO₆, in space group C2/c."]}, "run_times": {"this_property": ["r²SCAN DFPT Raman tensors and χ⁽²⁾ with their ground state (9 atoms, 72 k-points, further k-points of its own for the field's response): 18 s on 16 vCPUs (AMD EPYC).", "r²SCAN DFPT Γ-point phonons, permittivity and Born charges with their ground state (9 atoms, 147 k-points, further k-points of its own for the field's response): 13 s on 16 vCPUs (AMD EPYC).", "Together these used 8.3 vCPU-minutes."]}}